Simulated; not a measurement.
{"formula": "MgIn2SnBr6", "space_group": "R3", "property": "Mössbauer parameters", "of": {"nucleus": "119Sn"}, "method": {"name": "r²SCAN+rVV10", "program": "dft", "known_error": "In our tests its isomer shifts missed 27 measured ones by 0.12 mm/s on average, and its splittings were typically a quarter off, and too large for tin(II)."}, "notes": ["The parameters are for atoms at rest. Velocities are for the γ ray of 23.87 keV. The splitting has the sign of eQVzz, for the excited level's tabulated quadrupole moment Q of −132 mb (Stone, IAEA, INDC(NDS)-0833, 2021).", "The isomer shift is against CaSnO₃ or SnO₂, from the density at the nucleus by a straight line that is fitted to the measured shifts of 27 sites. How well it ranks similar crystals hasn't been tested.", "Spin–orbit coupling is left out, which can move the gradients at and beside In and Sn. In our tests it moved some heavy elements' by next to nothing, and Bi's in Bi₂Se₃ by over half.", "The remaining notes are on the crystal's structure and ground state.", "The gap of a halide in r²SCAN+rVV10 is typically 25 to 35% too narrow, by our tests."], "structure": {"cell": {"a": 7.79, "c": 18.38}, "sites": [["Mg", "3a", 0, 0, 0], ["In", "3a", 0, 0, 0.228], ["In", "3a", 0, 0, 0.7288], ["Sn", "3a", 0, 0, 0.4993], ["Br", "9b", 0.0311, 0.6014, 0.7543], ["Br", "9b", 0.0929, 0.3474, 0.5903]], "relaxed_in": "r²SCAN+rVV10", "starting_structure": "a calculated one from the Alexandria database"}, "values": {"sites": {"Sn": {"isomer_shift_mm_per_s": 4.25, "quadrupole_splitting_mm_per_s": -0.14, "Vzz_1e21_V_per_m2": 1.73, "asymmetry": 0, "Vzz_axis": "along c"}}}, "ground_state": {"method": "r²SCAN+rVV10", "program": "dft", "energy_above_hull_meV_per_atom": 70, "magnetic_order": "none"}, "notes_on_the_results": {"notes": ["By Löwdin's projections, Sn's valence shell holds 1.96 s and 1.41 p electrons, of which the p orbital along the axis of Vzz holds 0.46 electrons, and the two across it 0.48 each on average. These counts move charge from anions to cations, so they compare only between sites with like neighbours, and to about 0.03 electron. In our tests an imbalance of under 0.2 electron followed the gradient poorly. In a few test crystals an s electron was worth about +3.6 mm/s of shift, and a p electron −0.4."]}, "run_times": {"this_property": ["r²SCAN+rVV10 single point with electric field gradients (10 atoms, 5×5×5 k-mesh): 44 s on 4 vCPUs (Intel Xeon).", "r²SCAN+rVV10 single point (10 atoms, 5×5×5 k-mesh): 54 s on 4 vCPUs (Intel Xeon).", "Together these used 6.5 vCPU-minutes."]}}